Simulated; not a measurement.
{"formula": "La3Cu4Ga4", "space_group": "Immm", "property": "plasma frequency and Fermi velocity", "method": {"name": "r²SCAN", "program": "The DFT code and BoltzTraP2 26.3.1", "known_error": "In our tests on 28 metals, its plasma frequencies missed the measured ones by 13% in the median and were mostly too high, most of all in the magnets Fe and FeSn, at 1.7 and 2.6 times the measured."}, "notes": ["BoltzTraP2 interpolated the bands from 3338 irreducible k-points. The sums over the Fermi surface are at 300 K, without spin–orbit coupling. The plasma frequency is Drude's, unscreened. All electrons are taken to have one mean free path λ, which isn't calculated. Correlations that make electrons heavier are left out."], "values": {"plasma_frequency_eV": 3.7, "rms_fermi_velocity_1e5_m_per_s": 3.74, "resistivity_times_mean_free_path_1e-16_ohm_m2": 14.4, "lowest_plasma_frequency_eV": 2.77, "highest_plasma_frequency_eV": 4.25, "resistivity_times_mean_free_path_along_best_axis_1e-16_ohm_m2": 10.3, "resistivity_times_mean_free_path_along_worst_axis_1e-16_ohm_m2": 28.4}, "structure": {"cell": {"a": 4.236, "b": 4.335, "c": 24.829}, "sites": [["La", "2a", 0, 0, 0], ["La", "4j", 0.5, 0, 0.3473], ["Cu", "4i", 0, 0, 0.2498], ["Cu", "4j", 0.5, 0, 0.0997], ["Ga", "4i", 0, 0, 0.4484], ["Ga", "4j", 0.5, 0, 0.1999]], "relaxed_in": "r²SCAN", "starting_structure": "a calculated one from the Alexandria database"}, "ground_state": {"method": "r²SCAN", "program": "dft", "energy_above_hull_meV_per_atom": 35, "magnetic_order": "none"}, "notes_on_the_results": {"notes": ["The plasma frequency is 4.25 eV along a, 3.92 along b and 2.77 along c, with a root mean square of 3.70. On their own k-mesh, these sums have 0.78 states per eV and atom at the Fermi level.", "The resistivity times λ is 10.3 × 10⁻¹⁶ Ω m² along a, 13.1 along b and 28.4 along c, with a harmonic mean of 14.4."]}, "run_times": {"this_property": ["r²SCAN single point with band energies, 11 runs (11 atoms, 200 k-points): from 11 s (bands at 75 k-points) to 52 s (bands at 1,149 k-points) on 16 vCPUs (AMD EPYC), summing to 5.8 min.", "BoltzTraP2, band interpolation and Boltzmann transport, 4 runs (11 atoms, 8 bands): from 3 s (75 irreducible k-points) to 7 s (1,149 irreducible k-points) on 4 vCPUs (AMD EPYC), summing to 18 s.", "BoltzTraP2, band interpolation and Boltzmann transport (11 atoms, 8 bands, 3,338 irreducible k-points): 65 s on 32 vCPUs (AMD EPYC).", "Together these used 2.1 vCPU-hours."]}}